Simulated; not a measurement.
{"formula": "Ti3Cu3Ga2", "space_group": "Pmmm", "property": "magnetic ordering temperature, exchange couplings and magnons", "method": {"name": "r²SCAN linear response, with a classical Monte Carlo", "program": "The DFT code and UppASD 6.0.2"}, "notes": ["The spins are turned slightly, with all the electrons free to relax, and the energy is mapped on E = −Σ J e·e over pairs of unit vectors, so a positive J favours parallel spins.", "The Curie–Weiss temperature is much rougher than an ordering temperature, and can have the wrong sign where couplings compete.", "A coupling's neighbours are the number of such pairs that an atom of its first site has, on average.", "An element's sites are numbered as they come in the structure.", "The remaining notes are on the crystal's structure and ground state.", "r²SCAN can give a metal moments that are too large, or that the real one lacks, and can choose the wrong order."], "caution": "Some of these results are doubtful; see the notes after them.", "structure": {"cell": {"a": 3.97, "b": 4.034, "c": 7.123}, "sites": [["Ti", "1a", 0, 0, 0], ["Ti", "1c", 0, 0, 0.5], ["Ti", "1f", 0.5, 0.5, 0], ["Cu", "1h", 0.5, 0.5, 0.5], ["Cu", "2r", 0, 0.5, 0.2649], ["Ga", "2s", 0.5, 0, 0.2622]], "relaxed_in": "r²SCAN", "starting_structure": "a calculated one from the Alexandria database"}, "values": {"curie_temperature_K": 144, "mean_field_temperature_K": 307, "curie_weiss_temperature_K": 290, "model_keeps_the_order": true, "magnon_bandwidth_meV": 481, "spin_wave_stiffness_meV_Å2": 139, "exchange_stiffness_pJ_per_m": 0.83, "mean_spins_with_what_they_induce_μB": {"Ti1": 0.96, "Ti3": 0.74}, "chief_couplings": [{"pair": "Ti1–Ti3", "distance_Å": 2.83, "neighbours": 4, "J_meV": 24.9}, {"pair": "Ti1–Ti3", "distance_Å": 6.29, "neighbours": 4, "J_meV": 1.1}, {"pair": "Ti1–Ti3", "distance_Å": 7.66, "neighbours": 8, "J_meV": 0.47}, {"pair": "Ti1–Ti1", "distance_Å": 3.97, "neighbours": 2, "J_meV": -3.4}, {"pair": "Ti1–Ti1", "distance_Å": 4.03, "neighbours": 2, "J_meV": -4.7}, {"pair": "Ti1–Ti1", "distance_Å": 5.66, "neighbours": 4, "J_meV": -1.8}, {"pair": "Ti3–Ti3", "distance_Å": 3.97, "neighbours": 2, "J_meV": -7.4}, {"pair": "Ti3–Ti3", "distance_Å": 4.03, "neighbours": 2, "J_meV": -5.0}]}, "ground_state": {"method": "r²SCAN", "program": "dft", "energy_above_hull_meV_per_atom": 80, "magnetic_order": "ferromagnetic", "kind_of_order_is_decided_in_this_method": false}, "notes_on_the_results": {"notes": ["In this calculation it is a metal. The moment on Ti2 (0.12 μB) counts as induced, and not as a spin. Induced moments are by Hirshfeld's partitioning.", "All of one atom's couplings add up to: Ti1 +75.8, Ti3 +82.9 meV. The model fades them out between 12 and 24 Å, and each sum is of the faded ones, though the chief couplings are given whole.", "In the model this order is stable against every small turn, so no spiral, canting or other order lies lower.", "Moments this small change their size as they turn, which the model leaves out, so the temperatures may be wrong by a factor of two or more. Couplings that oppose this order cancel 35% of those that favour it. The Monte Carlo's figure is sensitive to errors in that share.", "The magnons are from linear spin-wave theory without anisotropy. Their stiffness is the geometric mean of three principal values that run from 44 to 270 meV Å². The higher magnons would be broadened by the electrons' spin flips. The model holds these small moments at a fixed size, so its magnons may be far off.", "The response is on a k-mesh of 768 points, with a smearing of 0.1 eV.", "A metal's distant couplings converge slowly. In our test on 142 metals of up to 16 atoms, by the force theorem, a k-mesh 1.5 times as fine, with the couplings faded out by 36 Å, changed the mean-field temperature by a median 1%. It changed those stiffnesses and magnon speeds that we would give as values by a median 3%, and one in ten by over 14%, and it reversed the order's stability against small turns in 9 of the metals.", "The remaining notes are on the crystal's structure and ground state.", "The magnetic order is undecided, since the lowest states are too close to rank with confidence."]}, "run_times": {"this_property": ["r²SCAN single point (8 atoms, 144 k-points, spin-polarised, light settings): 13 s on 4 vCPUs (Intel Xeon).", "r²SCAN single point with exchange couplings (8 atoms, 768 k-points, spin-polarised): 9.1 min on 8 vCPUs (Intel Xeon).", "UppASD, classical Heisenberg Monte Carlo temperature scan with the model's ground state and spin waves (2 spins and 1,020 couplings per cell, supercells of some thousands of spins): 8.1 min on 2 vCPUs (AMD EPYC).", "Together these used 90 vCPU-minutes."]}}